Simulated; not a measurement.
{"formula": "Ba5OS4", "space_group": "I4", "property": "effective masses", "method": {"name": "r²SCAN+rVV10 without spin–orbit coupling or phonons, as the bare bands' conductivity masses, averaged over each edge's carriers at 300 K", "program": "The DFT code and BoltzTraP2 26.3.1", "known_error": "In our tests against HSE06 with spin–orbit coupling, r²SCAN's mean masses were 8% off for the electrons of 12 semiconductors and 13% off for the holes of nine, which were mostly too light."}, "notes": ["A carrier's mass is the harmonic mean over directions.", "The distance to the next band is the least at one k-point, among the states within 0.1 eV of the edge.", "Coordinates of k are in the reciprocal axes of the conventional cell.", "The remaining notes are on the crystal's structure and ground state.", "The gap in r²SCAN+rVV10 is typically 20 to 30% too narrow, by our tests."], "values": {"electron_mass_mₑ": 0.54, "electron_masses_by_direction_mₑ": {"in the ab plane": 0.49, "along c": 0.68}, "electron_density_of_states_mass_mₑ": 0.85, "effective_density_of_conduction_states_at_300_K_per_cm3": 2e+19, "conduction_bottom_at": "zone-boundary point k = (1, 0, 0)", "distance_to_the_next_conduction_band_eV": 0.38, "hole_mass_mₑ": 1.2, "hole_masses_by_direction_mₑ": {"in the ab plane": 0.96, "along c": 2.1}, "hole_density_of_states_mass_mₑ": 3.6, "effective_density_of_valence_states_at_300_K_per_cm3": 1.7e+20, "valence_top_at": "Γ", "distance_to_the_next_valence_band_eV": 0.0}, "structure": {"cell": {"a": 9.801, "c": 6.342}, "sites": [["Ba", "2a", 0, 0, 0], ["Ba", "8c", 0.0901, 0.2789, 0.4544], ["O", "2a", 0, 0, 0.4013], ["S", "8c", 0.0945, 0.3002, 0.9507]], "relaxed_in": "r²SCAN+rVV10", "starting_structure": "a calculated one from the Alexandria database"}, "ground_state": {"method": "r²SCAN+rVV10", "program": "dft", "energy_above_hull_meV_per_atom": 62, "magnetic_order": "none"}, "notes_on_the_results": {"notes": ["Two bands meet at the valence top."]}, "run_times": {"this_property": ["r²SCAN+rVV10 single point with band energies (10 atoms, 32 k-points, bands at 31 k-points): 19 s on 4 vCPUs (AMD EPYC).", "r²SCAN+rVV10 single point with band energies, 5 runs (10 atoms, 32 k-points): from 17 s (bands at 320 k-points) to 31 s (bands at 262 k-points) on 16 vCPUs (AMD EPYC), summing to 1.9 min.", "BoltzTraP2, band interpolation and Boltzmann transport (10 atoms, 10 bands, 720 irreducible k-points): 24 s on 4 vCPUs (Intel Xeon).", "Together these used 34 vCPU-minutes."]}}